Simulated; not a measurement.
{"formula": "ScTi2Cu6", "space_group": "R-3m", "property": "relaxed structure and formation energy", "method": {"name": "r²SCAN", "program": "dft", "known_error": "On alloys and other crystals with few anions or none in our tests, it missed measured formation enthalpies by 0.05 eV per atom and volumes by 1.5% on average. Its competing phases and elements may have used any of our builds. Put on one zero, their energies agreed within 0.13 meV per atom in nine of ten, but about one magnetic run in fifty ended in another state."}, "notes": ["A learned potential took the relaxation's first steps, and DFT finished it. No distortion of lower symmetry was looked for, except any that an order of spins or orbitals brings, so the crystal may be unstable against one.", "The hull is built from a list of measured and predicted phases of these elements, in the same method. Most of those were relaxed by a learned potential and then loosely by DFT, which in a few left the potential's cell as it was.", "In our tests the cohesive energies of 22 transition metals missed by 0.4 eV per atom on average, and a compound carries its elements' errors in proportion.", "The states at the Fermi level are averaged over about 0.1 eV.", "The formation energy is relative to hcp Sc (ferromagnetic in r²SCAN, unlike the real metal; the moments lower that metal by about 40 meV per Sc atom), ω-Ti (lower in r²SCAN than its usual form) and fcc Cu.", "Our list of phases has no other structure of this formula, so none was compared.", "r²SCAN can give a metal moments that are too large, or that the real one lacks, and can choose the wrong order."], "values": {"formation_energy_eV_per_atom": -0.103, "energy_above_hull_meV_per_atom": 76, "cohesive_energy_eV_per_atom": 4.19, "band_gap_eV": 0.0, "states_at_fermi_level_per_eV_per_atom": 0.67, "unenhanced_sommerfeld_coefficient_mJ_per_K2_per_mol_of_atoms": 1.57, "density_g_per_cm3": 7.04, "volume_Å3_per_atom": 13.68, "magnetic_order": "antiferromagnetic", "kind_of_order_is_decided_in_this_method": true, "net_moment_μB_per_formula_unit": 0.0, "dimensions_of_bonding": 3, "is_polar": false, "nearest_neighbours_Å": {"Cu–Cu": 2.44, "Ti–Ti": 2.48, "Sc–Ti": 2.74}, "neighbours": {"Sc": "2 Ti at 2.74 Å and 12 Cu at 2.78 Å", "Ti": "1 Ti at 2.48 Å, 12 Cu (6 at 2.74 and 6 at 2.82 Å) and 1 Sc at 2.74 Å", "Cu": "5 Cu (3 at 2.44 and 2 at 2.65 Å), 4 Ti (2 at 2.74 and 2 at 2.82 Å) and 2 Sc at 2.78 Å"}, "lowest_mixture_of_other_formulas": [{"formula": "Sc2Cu7", "space_group": "C2/m", "share_of_atoms": 0.5, "formation_energy_eV_per_atom": -0.219, "structure_is_from": "our own calculations"}, {"formula": "Ti3Cu4", "space_group": "I4/mmm", "share_of_atoms": 0.389, "formation_energy_eV_per_atom": -0.14, "structure_is_from": "the Materials Project"}, {"formula": "TiCu", "space_group": "P4/nmm", "share_of_atoms": 0.111, "formation_energy_eV_per_atom": -0.143, "structure_is_from": "the Materials Project"}], "energy_above_that_mixture_meV_per_atom": 76}, "structure": {"cell": {"a": 7.324, "c": 7.952}, "sites": [["Sc", "3a", 0, 0, 0], ["Ti", "6c", 0, 0, 0.3443], ["Cu", "18g", 0.3333, 0, 0.5]], "relaxed_in": "r²SCAN", "before_relaxation": {"source": "a calculated one from the Alexandria database", "space_group": "R-3m", "cell": {"a": 7.416, "c": 7.973}, "sites": [["Sc", "3a", 0, 0, 0], ["Ti", "6c", 0, 0, 0.3449], ["Cu", "18g", 0.333, 0, 0.5]]}}, "run_times": {"relaxation_and_ground_state": ["The learned potential PET-MAD, first guess at the structure, which DFT may not use (9 atoms): 11 s on 4 vCPUs (Intel Xeon).", "r²SCAN single point, 5 runs (9 atoms): from 6 s (108 k-points, spin-polarised) to 11 s (8×8×8 k-mesh, spin-polarised, light settings) on 4 vCPUs (AMD EPYC), summing to 44 s.", "r²SCAN single point, 6 runs (spin-polarised): from 10 s (9 atoms, 10×10×10 k-mesh) to 57 s (18 atoms, 500 k-points) on 16 vCPUs, summing to 2.5 min.", "r²SCAN relaxation (9 atoms, 275 k-points, spin-polarised, 6 steps): 13 s on 16 vCPUs (AMD EPYC).", "r²SCAN single point (9 atoms, 500 k-points, spin-polarised, light settings): 2.6 min on 4 vCPUs (AMD EPYC).", "r²SCAN single point, 4 runs (spin-polarised, light settings): from 17 s (18 atoms, 6×6×6 k-mesh) to 2.3 min (36 atoms, 128 k-points) on 16 vCPUs (AMD EPYC), summing to 4.2 min.", "r²SCAN single point with band energies (18 atoms, 500 k-points, bands at 116 k-points, spin-polarised): 56 s on 16 vCPUs (Intel Xeon).", "Together these used 2.3 vCPU-hours."]}}